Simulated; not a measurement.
{"formula": "CdTiTeO6", "space_group": "P-31c", "property": "Bader charges", "method": {"name": "r²SCAN, with Bader's analysis of the density", "program": "our DFT code", "known_error": "In our tests on over 100 crystals, our DFT code's and VASP's mean charges of an element differed by 0.01 e in the median, and by about 0.3 e at most, in perchlorates, where our DFT code's match a calculation with all the electrons."}, "notes": ["A Bader charge is not an oxidation state: in a salt it's usually smaller, and in an alloy it also counts how the atoms share the space.", "Our own script averages the atoms' charges, and gives any maximum of the density on a bond between two like atoms of a non-metal or metalloid to those atoms.", "The values leave out spin–orbit coupling.", "The remaining notes are on the crystal's structure and ground state.", "The gap in r²SCAN is typically 20 to 30% too narrow, by our tests."], "values": {"mean_charges_e": {"Cd": 1.45, "Ti": 2.36, "Te": 3.44, "O": -1.21}, "mean_basin_volumes_Å3": {"Cd": 14.7, "Ti": 6.9, "Te": 8.5, "O": 13.5}}, "structure": {"cell": {"a": 5.162, "c": 9.61}, "sites": [["Cd", "2b", 0, 0, 0], ["Ti", "2c", "1/3", "2/3", 0.25], ["Te", "2d", "2/3", "1/3", 0.25], ["O", "12i", 0.0059, 0.3727, 0.6401]], "relaxed_in": "r²SCAN", "starting_structure": "a calculated one from the Alexandria database"}, "ground_state": {"method": "r²SCAN", "program": "our DFT code", "energy_above_hull_meV_per_atom": 0, "magnetic_order": "none"}, "run_times": {"this_property": ["Our DFT code, r²SCAN single point with Bader charges (18 atoms, 196 k-points): 36 s on 4 vCPUs (Intel Xeon)."]}}